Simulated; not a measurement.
{"formula": "CrZrTe4", "space_group": "P2/m", "property": "magnetic ground state among collinear orders", "method": {"name": "r²SCAN+rVV10", "program": "dft", "known_error": "On metals of V to Ni other than oxides and halides in our tests, it told rightly whether a magnet has a net moment or is an antiferromagnet in 82 of 96, made strong magnets' net moments 14% too large on average, and gave moments to 13 of 22 that have no magnetic order. Its competing phases and elements may have used any of our builds. Put on one zero, their energies agreed within 0.13 meV per atom in nine of ten, but about one magnetic run in fifty ended in another state."}, "notes": ["The moments are spins alone, and a site's is that within a sphere whose radius is about 0.4 of its atom's shortest bond.", "A label such as Te1 counts that element's sites, in the structure's order.", "The values with spin–orbit coupling rest on a further run, with no atom moved and the spins started along c. All the others leave it out.", "The polarisation is averaged over about 0.1 eV.", "Moments that are too large can reverse the polarisation's sign, as they do in iron.", "In our tests, without rVV10, r²SCAN made most magnetic metals' net moments too large, a few by over half. A weak moment can be several times too large, and even a large one may not be real."], "caution": "Some of these results are doubtful; see the notes after them.", "structure": {"cell": {"a": 6.659, "b": 3.919, "c": 6.566, "beta": 90.61}, "sites": [["Cr", "1a", 0, 0, 0], ["Zr", "1e", 0.5, 0.5, 0], ["Te", "2m", 0.3197, 0, 0.7323], ["Te", "2n", 0.1509, 0.5, 0.2501]], "relaxed_in": "r²SCAN+rVV10", "starting_structure": "a calculated one, made by putting other elements into a structure from the Materials Project or the Crystallography Open Database and relaxing it with the learned potential PET-OMat"}, "values": {"magnetic_order": "ferromagnetic", "kind_of_order_is_decided_in_this_method": false, "net_moment_μB_per_formula_unit": 2.62, "magnetisation_T": 0.18, "site_moments_μB": {"Cr": 3.03, "Te1": -0.08, "Te2": -0.12}, "spin_polarisation_at_fermi_level_percent": 39, "with_spin_orbit": {"sizes_of_spin_moments_μB": {"Cr": 3.05}, "net_spin_moment_μB_per_formula_unit": 2.75}, "without_it_on_the_same_k_points": {"sizes_of_spin_moments_μB": {"Cr": 3.03}, "net_spin_moment_μB_per_formula_unit": 2.64}, "list_of_orders": [{"order": "parallel spins", "energy_meV_per_magnetic_atom": 0}, {"order": "spins opposed in none of the Cr–Cr pairs at 3.92 Å, all at 6.59 Å and none at 6.64 Å", "energy_meV_per_magnetic_atom": 5.4}, {"order": "spins opposed in none of the Cr–Cr pairs at 3.92 Å, all at 6.59 Å and all at 6.64 Å", "energy_meV_per_magnetic_atom": 7.5}, {"order": "spins opposed in none of the Cr–Cr pairs at 3.92 Å, none at 6.59 Å and all at 6.64 Å", "energy_meV_per_magnetic_atom": 9.8}, {"order": "spins opposed in all of the Cr–Cr pairs at 3.92 Å, all at 6.59 Å and none at 6.64 Å", "energy_meV_per_magnetic_atom": 39}]}, "ground_state": {"method": "r²SCAN+rVV10", "program": "dft", "energy_above_hull_meV_per_atom": 51}, "notes_on_the_results": {"notes": ["By their coarse meshes of k-points, the list's energies can be several meV off.", "The magnetic order is undecided, since the lowest states are too close to rank with confidence. One of them has opposed spins and no net moment, and the values are for another.", "This is the lowest state found from 13 collinear starts. The list's distances and energies, per Cr, are from rougher runs with fewer k-points, on the structure relaxed from parallel spins. With the two compared states relaxed and with the full k-points, the best other state lies 2.9 meV per Cr higher. The list leaves out further states, from +16.3 up."]}}